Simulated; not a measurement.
{"formula": "Ba2SrGa2O6", "space_group": "I4/mmm", "property": "elastic stiffness", "method": {"name": "r²SCAN, from the stresses under strains of about 1% with the atoms relaxed, at 0 K", "program": "dft", "known_error": "In our tests of r²SCAN on semiconductors and insulators without moments, the bulk modulus was typically 6% from the measured one (167 crystals), and the shear modulus 4%, mostly too high (57)."}, "notes": ["The constants are the independent ones, in Voigt's notation, with x along a and y in the plane of a and b.", "The first three moduli are a polycrystal's, as Hill's means of Reuss's and Voigt's bounds, and they give the sound speeds and the Debye temperature. The hydrostatic bulk modulus is a single crystal's, in the limit of zero pressure. The minimum conductivity is Cahill's estimate of what vibrations alone would carry in the same solid fully disordered, at high temperature, and isn't the crystal's.", "An elastically stable crystal can still have unstable vibrations.", "The remaining notes are on the crystal's structure and ground state.", "The gap in r²SCAN is typically 20 to 30% too narrow, by our tests."], "structure": {"cell": {"a": 3.93, "c": 20.93}, "sites": [["Ba", "4e", 0, 0, 0.1798], ["Sr", "2a", 0, 0, 0], ["Ga", "4e", 0, 0, 0.401], ["O", "4e", 0, 0, 0.3111], ["O", "8g", 0, 0.5, 0.0804]], "relaxed_in": "r²SCAN", "starting_structure": "a calculated one from the Open Quantum Materials Database"}, "values": {"bulk_modulus_GPa": 113, "shear_modulus_GPa": 54.1, "young_modulus_GPa": 140, "poisson_ratio": 0.29, "elastically_stable": true, "elastic_constants_GPa": {"C11": 180, "C12": 131, "C13": 56.9, "C33": 178, "C44": 46.0, "C66": 117}, "density_g_per_cm3": 6.14, "hydrostatic_bulk_modulus_GPa": 111, "bulk_modulus_bounds_GPa": [111, 114], "shear_modulus_bounds_GPa": [46.9, 61.4], "universal_anisotropy_index": 1.6, "bulk_over_shear_modulus": 2.08, "young_moduli_along_x_y_z_GPa": [83.3, 83.3, 157], "linear_compressibilities_along_x_y_z_per_TPa": [2.48, 2.48, 4.04], "longitudinal_sound_speed_km_per_s": 5.48, "transverse_sound_speed_km_per_s": 2.97, "mean_sound_speed_km_per_s": 3.31, "debye_temperature_K": 403, "minimum_lattice_thermal_conductivity_W_per_m_K": 1.1}, "ground_state": {"method": "r²SCAN", "program": "dft", "energy_above_hull_meV_per_atom": 47, "magnetic_order": "none"}, "run_times": {"this_property": ["r²SCAN relaxation in a fixed cell for the elastic constants, 2 runs (11 atoms, 128 k-points, 5 steps): 16 to 23 s each on 16 vCPUs (Intel Xeon).", "r²SCAN relaxation in a fixed cell for the elastic constants, 3 runs (11 atoms, 128 k-points): from 14 s (2 steps) to 52 s (5 steps) on 4 vCPUs (Intel Xeon), summing to 1.7 min.", "Together these used 17 vCPU-minutes."]}}